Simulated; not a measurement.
{"material": "amorphous Ta₀.₆Hf₀.₄O₂.₃ on Si", "family": "amorphous insulators on silicon, germanium and other cubic channels", "design": {"channel": "Si", "host": "Ta", "guest": "Hf", "share": 0.4, "nitrogen": 0}, "what": "one periodic stack of amorphous Ta₀.₆Hf₀.₄O₂.₃ and Si(001), with two interfaces", "formula": "Hf13Ta20O92Si88", "method": "A stack is periodic, with two abrupt interfaces on Si(001), and has no native oxide, interlayer, hydrogen or fixed charge. The insulator has just enough extra anions to take the electrons of the faces' cut bonds. The insulator was melted and quenched between the faces by the learned potential PET-MAD, with every mass set to 25 u, under restraints that keep the channel whole, its back bonds free of anions, the anions apart and the film unpolarised. Then r²SCAN relaxed it for up to about eight steps at one k-point, with the channel's inner planes held, and lined up the two sides by the potentials at their atoms. The insulator's edges are medians over 6 cells of the glass alone, which PET-MAD quenched and r²SCAN relaxed. They are from PBE0 with 1/ε∞ of exact exchange, in one snapshot of PET-MAD's zero-point and 300 K vibrations. The channel's edges are HSE06's at r²SCAN's lattice, with the valence edge raised as spin–orbit coupling raises r²SCAN's. The code is our DFT code, but for the channel's lattice and spin–orbit shift and the glass's ε∞, which are VASP's.", "check_against_measurements": {"summary": "This method failed its check, against internal photoemission from one group on 12 channels and photoemission from seven groups on silicon. Between channels, a change in the insulator's conduction edge over the channel's valence edge was 0.68 eV off (root mean square), where 0.5 was allowed and predicting no change gives 0.70. A change of insulator was 0.69 eV off for electrons, against 0.64, and 0.87 for holes, against 0.92. Without silica, both were about twice as far off as predicting no change. Against internal photoemission, the conduction edges of insulators other than silica lay 0.5 eV too low on silicon, on average, and 0.5 eV too high on germanium. Barriers for holes were 0.7 eV too high on average, and Al₂O₃'s and HfO₂'s on silicon 0.9 to 2.3 eV too high. Nine of the alloy channels weren't compared, SiGe among them. The channel's gap, which the barrier for electrons subtracts, is unchecked, as are the density, the permittivity and the bonds.", "properties": {}}, "caveats": ["The potential feels no long-range field, and it sets where the ions near the interface end up, and so the interface's dipole. Melting eight pairs again in r²SCAN moved their mean barriers by up to 0.7 eV, and the standard errors leave that out.", "A stack has a gap if r²SCAN gives it over 0.3 eV at its one k-point. The others are averaged in, and the mean is unsound if they are the majority.", "By our own rule, a cell is partly crystallised if its cations' strongest Bragg peak is over half a perfect crystal's. Glassy ones have 0.15 to 0.4 of it, and some lie between.", "The hybrid's gaps of these glasses can miss those of real films by about 2 eV either way. Silica's is 9.9 eV against a measured 8.9 (Afanas'ev and Stesmans, 2000)."], "against_photoemission": "This very pair wasn't compared. In the check's Ta₂O₅ on Si, the barrier for holes is 0.53 eV above one group's measured value. This design may miss by another amount.", "this_stack": {"electron_barrier_ev": 0.64, "hole_barrier_ev": 3.876, "r2scan_gap_at_one_k_point_ev": 1.042}, "mean_of_all_stacks": {"electron_barrier_ev": 0.899, "hole_barrier_ev": 3.616, "percent_with_a_gap": 100.0}, "partly_crystallised": false, "strongest_bragg_peak_of_the_cations": 0.393, "mean_atom_of_the_channel_faces": {"bonds_to_insulator_anions": 2.0, "bonds_to_insulator_cations": 0.0, "bonds_along_the_face": 0.0, "share_with_under_four_bonds": 0.0}, "largest_force_left_ev_angstrom": 0.107, "quench_ps": 13.8, "structure_from_learned_potential": {"lattice_angstrom": [[10.88, 0.0, 0.0], [0.0, 10.88, 0.0], [0.0, 0.0, 31.276]], "sites_fractional": [["Si", 0.0221, 0.0222, 0.4389], ["Si", 0.2369, 0.2231, 0.436], ["Si", 0.0272, 0.527, 0.4325], ["Si", 0.2238, 0.7404, 0.437], ["Si", 0.522, 0.0177, 0.4301], ["Si", 0.7158, 0.2335, 0.4306], ["Si", 0.5305, 0.517, 0.4392], ["Si", 0.7368, 0.7272, 0.4345], ["Si", 0.1321, 0.3735, 0.3938], ["Si", 0.3732, 0.1211, 0.3895], ["Si", 0.12, 0.8785, 0.3923], ["Si", 0.3788, 0.6286, 0.3977], ["Si", 0.6185, 0.3797, 0.3885], ["Si", 0.8753, 0.1263, 0.3947], ["Si", 0.6312, 0.8716, 0.3909], ["Si", 0.8777, 0.6248, 0.39], ["Si", 0.0, 0.2525, 0.3499], ["Si", 0.2481, 0.9967, 0.3475], ["Si", 0.9993, 0.753, 0.3476], ["Si", 0.256, 0.5024, 0.3505], ["Si", 0.4957, 0.2502, 0.3469], ["Si", 0.7549, 0.0002, 0.3486], ["Si", 0.4981, 0.7497, 0.3494], ["Si", 0.7519, 0.4993, 0.3471], ["Si", 0.125, 0.125, 0.3044], ["Si", 0.375, 0.375, 0.3044], ["Si", 0.125, 0.625, 0.3044], ["Si", 0.375, 0.875, 0.3044], ["Si", 0.625, 0.125, 0.3044], ["Si", 0.875, 0.375, 0.3044], ["Si", 0.625, 0.625, 0.3044], ["Si", 0.875, 0.875, 0.3044], ["Si", 0.0, 0.0, 0.2609], ["Si", 0.25, 0.25, 0.2609], ["Si", 0.0, 0.5, 0.2609], ["Si", 0.25, 0.75, 0.2609], ["Si", 0.5, 0.0, 0.2609], ["Si", 0.75, 0.25, 0.2609], ["Si", 0.5, 0.5, 0.2609], ["Si", 0.75, 0.75, 0.2609], ["Si", 0.125, 0.375, 0.2174], ["Si", 0.375, 0.125, 0.2174], ["Si", 0.125, 0.875, 0.2174], ["Si", 0.375, 0.625, 0.2174], ["Si", 0.625, 0.375, 0.2174], ["Si", 0.875, 0.125, 0.2174], ["Si", 0.625, 0.875, 0.2174], ["Si", 0.875, 0.625, 0.2174], ["Si", 0.0, 0.25, 0.1739], ["Si", 0.25, 0.0, 0.1739], ["Si", 0.0, 0.75, 0.1739], ["Si", 0.25, 0.5, 0.1739], ["Si", 0.5, 0.25, 0.1739], ["Si", 0.75, 0.0, 0.1739], ["Si", 0.5, 0.75, 0.1739], ["Si", 0.75, 0.5, 0.1739], ["Si", 0.125, 0.125, 0.1304], ["Si", 0.375, 0.375, 0.1304], ["Si", 0.125, 0.625, 0.1304], ["Si", 0.375, 0.875, 0.1304], ["Si", 0.625, 0.125, 0.1304], ["Si", 0.875, 0.375, 0.1304], ["Si", 0.625, 0.625, 0.1304], ["Si", 0.875, 0.875, 0.1304], ["Si", 0.9968, 0.9965, 0.0849], ["Si", 0.256, 0.2436, 0.0872], ["Si", 0.9962, 0.5003, 0.0876], ["Si", 0.2497, 0.7528, 0.0869], ["Si", 0.4962, 0.0031, 0.084], ["Si", 0.7442, 0.2529, 0.0852], ["Si", 0.5019, 0.4988, 0.0882], ["Si", 0.7559, 0.7447, 0.0845], ["Si", 0.1254, 0.3718, 0.0494], ["Si", 0.3716, 0.1276, 0.0356], ["Si", 0.1196, 0.8615, 0.0402], ["Si", 0.3778, 0.6247, 0.0467], ["Si", 0.6146, 0.3775, 0.0402], ["Si", 0.8668, 0.1252, 0.0424], ["Si", 0.6206, 0.8684, 0.044], ["Si", 0.8799, 0.6125, 0.0375], ["Si", 0.0195, 0.2371, 0.005], ["Si", 0.2124, 0.0143, 0.9979], ["Si", 0.0405, 0.6983, 0.9932], ["Si", 0.2475, 0.4987, 0.0078], ["Si", 0.4551, 0.3006, 0.9928], ["Si", 0.7383, 0.9951, 0.0007], ["Si", 0.5189, 0.7199, 0.0004], ["Si", 0.7257, 0.5105, 0.9934], ["O", 0.9253, 0.2975, 0.5452], ["O", 0.072, 0.3376, 0.6081], ["O", 0.0056, 0.0101, 0.7912], ["O", 0.6572, 0.8302, 0.9157], ["O", 0.1231, 0.5944, 0.6755], ["O", 0.01, 0.3909, 0.7856], ["O", 0.6668, 0.3793, 0.7952], ["Ta", 0.4911, 0.7973, 0.8974], ["O", 0.6415, 0.6175, 0.4492], ["O", 0.6145, 0.1298, 0.4448], ["O", 0.5597, 0.5182, 0.8749], ["O", 0.9859, 0.4167, 0.8802], ["Hf", 0.6934, 0.2051, 0.823], ["Ta", 0.0049, 0.1799, 0.7898], ["O", 0.7008, 0.035, 0.7957], ["O", 0.5189, 0.2911, 0.6436], ["O", 0.969, 0.081, 0.6509], ["Ta", 0.0252, 0.9305, 0.6872], ["O", 0.6059, 0.1056, 0.872], ["O", 0.7546, 0.3087, 0.4745], ["O", 0.6992, 0.4808, 0.6269], ["O", 0.0301, 0.6722, 0.8204], ["Ta", 0.3743, 0.9018, 0.7223], ["O", 0.2136, 0.5039, 0.8399], ["O", 0.222, 0.9649, 0.9487], ["O", 0.3281, 0.2224, 0.5671], ["O", 0.3771, 0.333, 0.8501], ["O", 0.3018, 0.7414, 0.7224], ["O", 0.8262, 0.1449, 0.925], ["O", 0.5226, 0.2115, 0.7913], ["Ta", 0.3099, 0.5986, 0.6855], ["Ta", 0.9436, 0.668, 0.682], ["Ta", 0.3991, 0.5162, 0.8482], ["O", 0.0418, 0.18, 0.7264], ["Hf", 0.8262, 0.4323, 0.7655], ["O", 0.6935, 0.1633, 0.6887], ["O", 0.694, 0.9767, 0.5153], ["Hf", 0.7566, 0.643, 0.5995], ["O", 0.8139, 0.6545, 0.8954], ["O", 0.2695, 0.1921, 0.6643], ["Ta", 0.6818, 0.3331, 0.6548], ["O", 0.4216, 0.9296, 0.6675], ["Hf", 0.4948, 0.8702, 0.6113], ["O", 0.8054, 0.8002, 0.792], ["Ta", 0.8554, 0.151, 0.7014], ["O", 0.4535, 0.5219, 0.7931], ["Hf", 0.229, 0.1631, 0.7224], ["O", 0.5678, 0.8187, 0.8376], ["O", 0.9967, 0.7872, 0.7238], ["O", 0.3102, 0.2664, 0.4776], ["Ta", 0.3562, 0.2075, 0.8108], ["O", 0.804, 0.7891, 0.4756], ["Ta", 0.1086, 0.5008, 0.6179], ["O", 0.4284, 0.5045, 0.7104], ["Ta", 0.665, 0.0808, 0.5658], ["O", 0.3962, 0.9317, 0.8964], ["O", 0.8864, 0.5501, 0.7211], ["Ta", 0.8334, 0.8086, 0.9205], ["O", 0.269, 0.4526, 0.6463], ["O", 0.3458, 0.2942, 0.7504], ["O", 0.6396, 0.0695, 0.9703], ["O", 0.5756, 0.2046, 0.537], ["Hf", 0.7387, 0.4943, 0.8818], ["O", 0.8409, 0.7824, 0.5632], ["O", 0.975, 0.9686, 0.485], ["O", 0.5306, 0.8599, 0.7463], ["Ta", 0.8446, 0.4076, 0.5124], ["Hf", 0.9667, 0.2402, 0.9026], ["O", 0.7739, 0.5284, 0.5448], ["Hf", 0.9235, 0.2071, 0.6036], ["O", 0.7359, 0.2229, 0.6015], ["O", 0.4537, 0.6921, 0.5173], ["O", 0.8542, 0.0542, 0.5638], ["O", 0.8712, 0.2958, 0.6609], ["O", 0.6295, 0.6257, 0.986], ["Ta", 0.3967, 0.8506, 0.5168], ["O", 0.8265, 0.9072, 0.9722], ["O", 0.9628, 0.4784, 0.4771], ["O", 0.1137, 0.1255, 0.9928], ["O", 0.7547, 0.4556, 0.9464], ["Ta", 0.2221, 0.9967, 0.8884], ["O", 0.9843, 0.7434, 0.9479], ["O", 0.9491, 0.575, 0.6213], ["O", 0.3228, 0.0752, 0.8448], ["O", 0.636, 0.9872, 0.6153], ["O", 0.4954, 0.4422, 0.4815], ["Hf", 0.3505, 0.2976, 0.6219], ["O", 0.1257, 0.6305, 0.4487], ["O", 0.1514, 0.5953, 0.983], ["O", 0.992, 0.3059, 0.9605], ["O", 0.7154, 0.3072, 0.8792], ["O", 0.3815, 0.6768, 0.8716], ["Hf", 0.5162, 0.3866, 0.7534], ["O", 0.4638, 0.9461, 0.4709], ["Hf", 0.973, 0.845, 0.8204], ["O", 0.8892, 0.8965, 0.8735], ["O", 0.2041, 0.5739, 0.5756], ["O", 0.0222, 0.8189, 0.6447], ["O", 0.5205, 0.2722, 0.9465], ["O", 0.3503, 0.0488, 0.7548], ["Ta", 0.653, 0.8751, 0.7915], ["O", 0.3383, 0.812, 0.5748], ["O", 0.8945, 0.2023, 0.8371], ["O", 0.8399, 0.2352, 0.7585], ["Ta", 0.846, 0.9022, 0.5213], ["O", 0.7937, 0.7157, 0.6584], ["O", 0.3845, 0.6735, 0.6398], ["Ta", 0.6554, 0.178, 0.9219], ["O", 0.1895, 0.9718, 0.7044], ["O", 0.452, 0.7547, 0.9556], ["Hf", 0.4318, 0.3094, 0.5232], ["O", 0.8696, 0.9835, 0.7142], ["O", 0.1281, 0.1248, 0.449], ["Hf", 0.3917, 0.6181, 0.5752], ["O", 0.6689, 0.3992, 0.714], ["O", 0.3445, 0.4037, 0.9819], ["O", 0.8403, 0.513, 0.8229], ["O", 0.4281, 0.4408, 0.5713], ["O", 0.135, 0.8858, 0.8577], ["O", 0.1758, 0.2052, 0.7954], ["O", 0.2555, 0.8132, 0.4819], ["Ta", 0.0414, 0.5036, 0.8321], ["O", 0.5786, 0.7105, 0.5941], ["O", 0.4915, 0.9663, 0.5551], ["O", 0.1116, 0.1336, 0.8903]]}, "structure_after_r2scan": {"lattice_angstrom": [[10.88, 0.0, 0.0], [0.0, 10.88, 0.0], [0.0, 0.0, 31.276]], "sites_fractional": [["Si", 0.0257, 0.0249, 0.4383], ["Si", 0.2392, 0.2242, 0.4357], ["Si", 0.0304, 0.5295, 0.4318], ["Si", 0.2246, 0.7426, 0.4366], ["Si", 0.525, 0.0191, 0.4298], ["Si", 0.7165, 0.2352, 0.4303], ["Si", 0.5311, 0.5198, 0.4388], ["Si", 0.738, 0.727, 0.4336], ["Si", 0.1342, 0.3748, 0.394], ["Si", 0.3744, 0.1215, 0.3897], ["Si", 0.1213, 0.8803, 0.3921], ["Si", 0.3797, 0.6309, 0.3982], ["Si", 0.6187, 0.3813, 0.3887], ["Si", 0.8768, 0.1281, 0.3952], ["Si", 0.6331, 0.873, 0.3909], ["Si", 0.8794, 0.6251, 0.3899], ["Si", 0.0015, 0.2536, 0.3498], ["Si", 0.2495, 0.9978, 0.3471], ["Si", 0.0005, 0.7538, 0.3473], ["Si", 0.2569, 0.5038, 0.3503], ["Si", 0.4969, 0.2507, 0.3468], ["Si", 0.7564, 0.0017, 0.3485], ["Si", 0.4992, 0.7508, 0.3493], ["Si", 0.7524, 0.4997, 0.3469], ["Si", 0.125, 0.125, 0.3044], ["Si", 0.375, 0.375, 0.3044], ["Si", 0.125, 0.625, 0.3044], ["Si", 0.375, 0.875, 0.3044], ["Si", 0.625, 0.125, 0.3044], ["Si", 0.875, 0.375, 0.3044], ["Si", 0.625, 0.625, 0.3044], ["Si", 0.875, 0.875, 0.3044], ["Si", 0.0, 0.0, 0.2609], ["Si", 0.25, 0.25, 0.2609], ["Si", 0.0, 0.5, 0.2609], ["Si", 0.25, 0.75, 0.2609], ["Si", 0.5, 0.0, 0.2609], ["Si", 0.75, 0.25, 0.2609], ["Si", 0.5, 0.5, 0.2609], ["Si", 0.75, 0.75, 0.2609], ["Si", 0.125, 0.375, 0.2174], ["Si", 0.375, 0.125, 0.2174], ["Si", 0.125, 0.875, 0.2174], ["Si", 0.375, 0.625, 0.2174], ["Si", 0.625, 0.375, 0.2174], ["Si", 0.875, 0.125, 0.2174], ["Si", 0.625, 0.875, 0.2174], ["Si", 0.875, 0.625, 0.2174], ["Si", 0.0, 0.25, 0.1739], ["Si", 0.25, 0.0, 0.1739], ["Si", 0.0, 0.75, 0.1739], ["Si", 0.25, 0.5, 0.1739], ["Si", 0.5, 0.25, 0.1739], ["Si", 0.75, 0.0, 0.1739], ["Si", 0.5, 0.75, 0.1739], ["Si", 0.75, 0.5, 0.1739], ["Si", 0.125, 0.125, 0.1304], ["Si", 0.375, 0.375, 0.1304], ["Si", 0.125, 0.625, 0.1304], ["Si", 0.375, 0.875, 0.1304], ["Si", 0.625, 0.125, 0.1304], ["Si", 0.875, 0.375, 0.1304], ["Si", 0.625, 0.625, 0.1304], ["Si", 0.875, 0.875, 0.1304], ["Si", 0.9973, 0.9966, 0.0851], ["Si", 0.2555, 0.2442, 0.0874], ["Si", 0.996, 0.5007, 0.088], ["Si", 0.2491, 0.7536, 0.0872], ["Si", 0.4958, 0.0039, 0.0847], ["Si", 0.7437, 0.2534, 0.0859], ["Si", 0.5012, 0.5, 0.0886], ["Si", 0.7558, 0.745, 0.085], ["Si", 0.1246, 0.3728, 0.0499], ["Si", 0.3729, 0.1288, 0.0361], ["Si", 0.1201, 0.8621, 0.04], ["Si", 0.3773, 0.6263, 0.0472], ["Si", 0.6156, 0.3791, 0.0412], ["Si", 0.8671, 0.1275, 0.0433], ["Si", 0.6201, 0.8695, 0.0449], ["Si", 0.8796, 0.6139, 0.038], ["Si", 0.0187, 0.2389, 0.0058], ["Si", 0.213, 0.018, 0.9997], ["Si", 0.0404, 0.6981, 0.9944], ["Si", 0.2479, 0.499, 0.0091], ["Si", 0.4567, 0.3027, 0.9954], ["Si", 0.7404, 0.9959, 0.0029], ["Si", 0.5201, 0.7211, 0.002], ["Si", 0.7257, 0.5125, 0.9953], ["O", 0.9289, 0.3019, 0.5447], ["O", 0.0797, 0.3386, 0.6076], ["O", 0.0127, 0.0113, 0.792], ["O", 0.6584, 0.847, 0.9188], ["O", 0.1292, 0.5929, 0.675], ["O", 0.0179, 0.3941, 0.788], ["O", 0.6764, 0.3769, 0.7953], ["Ta", 0.4964, 0.8051, 0.8997], ["O", 0.6427, 0.6191, 0.4498], ["O", 0.6148, 0.1326, 0.4455], ["O", 0.5693, 0.4988, 0.8738], ["O", 0.9754, 0.4267, 0.8824], ["Hf", 0.6979, 0.2063, 0.8253], ["Ta", 0.0125, 0.1812, 0.7888], ["O", 0.7106, 0.0382, 0.7981], ["O", 0.5251, 0.2934, 0.6433], ["O", 0.977, 0.0816, 0.649], ["Ta", 0.0334, 0.932, 0.6847], ["O", 0.6041, 0.1156, 0.8737], ["O", 0.755, 0.3106, 0.4745], ["O", 0.7067, 0.4829, 0.6273], ["O", 0.0358, 0.6749, 0.8227], ["Ta", 0.3838, 0.9001, 0.7228], ["O", 0.2172, 0.504, 0.8442], ["O", 0.2231, 0.9719, 0.9497], ["O", 0.3357, 0.2214, 0.5666], ["O", 0.3804, 0.3304, 0.8491], ["O", 0.3097, 0.7412, 0.722], ["O", 0.8296, 0.1381, 0.9274], ["O", 0.5308, 0.211, 0.7913], ["Ta", 0.3165, 0.5982, 0.6847], ["Ta", 0.9499, 0.6683, 0.681], ["Ta", 0.4104, 0.5128, 0.8494], ["O", 0.0517, 0.1795, 0.7256], ["Hf", 0.8356, 0.4349, 0.7661], ["O", 0.7012, 0.1652, 0.6894], ["O", 0.6995, 0.975, 0.5148], ["Hf", 0.7642, 0.645, 0.5982], ["O", 0.7982, 0.661, 0.8985], ["O", 0.2797, 0.194, 0.6635], ["Ta", 0.6884, 0.3341, 0.6541], ["O", 0.433, 0.9282, 0.6683], ["Hf", 0.5029, 0.8705, 0.611], ["O", 0.8125, 0.8019, 0.7927], ["Ta", 0.8647, 0.1543, 0.6997], ["O", 0.4611, 0.5199, 0.7938], ["Hf", 0.2377, 0.1615, 0.721], ["O", 0.5779, 0.8282, 0.8398], ["O", 0.002, 0.7897, 0.7219], ["O", 0.3136, 0.2662, 0.4777], ["Ta", 0.3624, 0.2049, 0.8097], ["O", 0.8064, 0.7873, 0.4753], ["Ta", 0.116, 0.5019, 0.6166], ["O", 0.4313, 0.5037, 0.711], ["Ta", 0.6679, 0.0785, 0.5646], ["O", 0.3953, 0.9345, 0.8972], ["O", 0.8949, 0.5512, 0.721], ["Ta", 0.8343, 0.8138, 0.9229], ["O", 0.2746, 0.4536, 0.6456], ["O", 0.3557, 0.2907, 0.7492], ["O", 0.6418, 0.07, 0.9719], ["O", 0.581, 0.2066, 0.5373], ["Hf", 0.7524, 0.4929, 0.8835], ["O", 0.8488, 0.7839, 0.5632], ["O", 0.9812, 0.9677, 0.4847], ["O", 0.5382, 0.8605, 0.748], ["Ta", 0.8474, 0.4102, 0.5111], ["Hf", 0.9589, 0.2427, 0.9031], ["O", 0.7779, 0.529, 0.5452], ["Hf", 0.9268, 0.2068, 0.6008], ["O", 0.7402, 0.222, 0.6017], ["O", 0.4581, 0.695, 0.5166], ["O", 0.8578, 0.0558, 0.5629], ["O", 0.8782, 0.2971, 0.6592], ["O", 0.6301, 0.6277, 0.9866], ["Ta", 0.3981, 0.853, 0.516], ["O", 0.8317, 0.9085, 0.9751], ["O", 0.9667, 0.4802, 0.4768], ["O", 0.1128, 0.1274, 0.9943], ["O", 0.756, 0.4554, 0.9482], ["Ta", 0.221, 0.0031, 0.8898], ["O", 0.9835, 0.7416, 0.9484], ["O", 0.9567, 0.5772, 0.6207], ["O", 0.3231, 0.0779, 0.8456], ["O", 0.6443, 0.9863, 0.6152], ["O", 0.4967, 0.4468, 0.4821], ["Hf", 0.3577, 0.3005, 0.6203], ["O", 0.1263, 0.634, 0.4495], ["O", 0.1512, 0.5949, 0.984], ["O", 0.9917, 0.3055, 0.9605], ["O", 0.7373, 0.3036, 0.882], ["O", 0.4016, 0.674, 0.8728], ["Hf", 0.5237, 0.3856, 0.7535], ["O", 0.4691, 0.948, 0.4715], ["Hf", 0.9779, 0.8481, 0.8226], ["O", 0.8907, 0.898, 0.8746], ["O", 0.2114, 0.5763, 0.5746], ["O", 0.0308, 0.8182, 0.643], ["O", 0.5255, 0.2756, 0.949], ["O", 0.3563, 0.0471, 0.7553], ["Ta", 0.6616, 0.8784, 0.7929], ["O", 0.346, 0.8135, 0.575], ["O", 0.8993, 0.2046, 0.8352], ["O", 0.853, 0.2395, 0.7565], ["Ta", 0.8519, 0.9, 0.5197], ["O", 0.8, 0.7162, 0.658], ["O", 0.3951, 0.671, 0.6393], ["Ta", 0.6586, 0.1806, 0.9247], ["O", 0.1973, 0.9716, 0.7035], ["O", 0.454, 0.7598, 0.957], ["Hf", 0.4368, 0.3105, 0.522], ["O", 0.8797, 0.9867, 0.7127], ["O", 0.1308, 0.1269, 0.4504], ["Hf", 0.3992, 0.62, 0.5739], ["O", 0.6733, 0.4001, 0.7135], ["O", 0.3456, 0.4039, 0.9832], ["O", 0.8447, 0.5193, 0.8226], ["O", 0.432, 0.4412, 0.5714], ["O", 0.1367, 0.8881, 0.86], ["O", 0.1833, 0.2078, 0.7942], ["O", 0.2566, 0.8154, 0.4823], ["Ta", 0.0466, 0.5067, 0.8347], ["O", 0.5871, 0.7117, 0.5935], ["O", 0.4982, 0.9689, 0.5557], ["O", 0.1073, 0.1382, 0.8905]]}, "definitions": "The barrier for holes is the channel's valence edge less the insulator's, and that for electrons is the insulator's conduction edge less the channel's. By our own rule, the glass's valence edge passes over one filled level for every 20 anions, which in oxides usually puts it 0.2 to 0.7 eV under the highest, and with nitrogen can put it further. Its conduction edge passes over up to as many empty levels that are spread over fewer than ten atoms.", "run_times": ["r²SCAN and HSE06 on the channel's crystal in our DFT code (8 atoms): 26 s on 16 vCPUs (Intel Xeon).", "melt, quench and vibrations of the glass with PET-MAD, 6 runs (99 atoms): 2,014 to 2,420 s each on 4 vCPUs (AMD EPYC).", "r²SCAN relaxation of the glass in our DFT code, 6 runs (99 atoms): 110 to 450 s each on 16 vCPUs (AMD EPYC, Intel Xeon).", "levels of the glass in our DFT code, once with HSE06 and twice with dielectric-dependent PBE0, 6 runs (99 atoms): 310 to 580 s each on 16 vCPUs (AMD EPYC, Intel Xeon).", "melt and quench of the insulator on the channel with PET-MAD, 10 runs (213 atoms): 583 to 1,486 s each on 16 vCPUs (AMD EPYC, Intel Xeon).", "r²SCAN relaxation of the stack in our DFT code, 10 runs (213 atoms): 142 to 444 s each on 16 vCPUs (AMD EPYC, Intel Xeon)."]}